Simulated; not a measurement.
{"material": "amorphous SiO₂/largely crystalline HfO₂ with an oxide layer of 50% Ca and 50% Sr", "family": "dipole layers between amorphous silica and largely crystalline hafnia", "design": {"dopant": "Sr", "codopant": "Ca", "share": 50}, "added_cations_1e14_per_cm2": {"Ca": 3.63, "Sr": 3.63}, "method": "Learned potentials made this structure. NEP89 quenched the two films, and PET-MAD relaxed them, and then, with every mass set to 25 u, melted the middle of the stack at 5000 K, held it at 3200 K for 4.5 ps, cooled it to 1400 K in 9 ps and then to 100 K, and relaxed it. r²SCAN at 500 eV (PAW, Γ point, dipole correction) then relaxed it for up to 12 steps, towards 0.12 eV/Å. Atoms tagged 0 stayed where the potentials put them, and those tagged 2 moved as one body. The undoped stacks' and crystalline oxides' values were calculated beforehand in the DFT code, with the same PAW files. A threshold shift is the vacuum step of a blank, which is the same stack with a layer of HfO₂, less this stack's.", "check_against_measurements": "This method missed its check: for six elements, differences between mean shifts were 0.32 V off, where 0.25 was allowed and predicting no change gives 0.44. That supports a large change's direction, and not its size. The other quantities are unchecked. No measured shift was compared for Ca. Measured with Sr alone, in other stacks: the most negative of five caps of unknown dose (Kirsch et al., Applied Physics Letters, 2008), whose shifts were 0.25 to 0.6 V in size (Sivasubramani et al., VLSI Symposium 2007).", "limits": "There is no silicon channel, gate metal or fixed charge, and the layer was put at the interface by hand. The potentials have no explicit long-range electrostatics. PET-MAD's energies favour large dipoles more than r²SCAN's do, so it probably exaggerates differences between layers. The slab's free faces can set its gap. The melt's height is fixed by an assumed volume for each oxide, which the added thickness mostly repeats.", "note": "This is one small glass. Its step scatters from glass to glass by 0.6 to 1.2 V, depending on the layer, so only the mean of many is a prediction. A state's shares are as the DFT code divides it among the atoms, and another division would give other shares.", "zero_of_the_shifts": "The blank only adds HfO₂ to HfO₂, which should shift nothing, yet its vacuum step lies 0.26 ± 0.05 V from that of the stack with no layer, for an unknown cause. So the zero of these shifts is unsure by about that much, and those from the blank were mostly more negative than the measured ones.", "threshold_shift_of_all_cells_V": {"mean": -1.178, "standard_error": 0.075, "cells": 127, "mean_from_the_stack_with_no_layer": -0.917}, "r2SCAN": {"vacuum_step_hafnia_less_silica_eV": -1.011, "slab_gap_eV": 4.319, "highest_filled_state_shares": {"O": 0.94, "Si": 0.01, "Hf": 0.03, "Ca": 0.02, "Sr": 0.01}, "lowest_empty_state_shares": {"O": 0.39, "Si": 0.0, "Hf": 0.6, "Ca": 0.0, "Sr": 0.0}, "threshold_shift_V": -0.814, "largest_force_left_eV_per_angstrom": 0.451, "dopants": {"Ca": {"effective_coordination_number": 4.79, "oxygen_bond_angstrom": 2.368, "share_of_its_oxygens_on_Si": 0.33, "share_of_its_oxygens_on_Hf": 0.72}, "Sr": {"effective_coordination_number": 5.18, "oxygen_bond_angstrom": 2.562, "share_of_its_oxygens_on_Si": 0.42, "share_of_its_oxygens_on_Hf": 0.74}}, "Si_O_Si_bridges": 43, "oxygens_on_one_Si": 10, "O_O_bonds": 0}, "structure_from_the_learned_potentials": {"cell_angstrom": [10.5, 10.5, 29.0], "elements": "O Si O O O O O O Si Si O O O Si O O O Si O O Si O O O Si Si O Si Si Si Si O O O O O O Si Si O Si O Si O O O O O Si Si O O O Si O O O Si O O Si O Si O O Si Si O O O O O Hf O O O Hf O O O O O O O O O Hf O Hf O O O O O O O Hf O O O O O Hf O Hf O O O Hf O Hf Hf Hf O O O Hf O Hf Hf O O O Hf Hf O Hf O Hf O O Hf O O O Hf O Hf Hf Hf O Hf O O O O O Ca Sr O Ca O O Sr Ca Sr O O Sr Ca", "tags": "1100001100011111010100011011000110001000100101011100010010010101011010002121112222112222121221221112211112122222121211112112212221221111121221111111111111111111", "positions_angstrom": [[10.36, 4.186, 12.331], [0.692, 1.308, 9.374], [7.84, 9.416, 5.767], [8.157, 5.403, 7.556], [1.144, 0.239, 6.014], [3.814, 4.537, 5.754], [6.861, 8.669, 10.337], [6.932, 0.831, 9.732], [5.002, 1.686, 6.289], [2.759, 5.348, 6.717], [5.724, 2.92, 5.543], [3.865, 3.835, 12.107], [4.716, 10.09, 10.276], [4.558, 10.264, 11.891], [6.415, 3.343, 12.686], [10.279, 7.228, 12.382], [7.448, 3.324, 9.065], [0.242, 4.161, 10.776], [1.737, 1.59, 8.136], [3.049, 9.865, 12.348], [8.158, 5.497, 5.929], [0.932, 2.723, 5.816], [3.029, 6.828, 6.135], [9.52, 4.889, 9.887], [9.838, 8.652, 11.881], [9.995, 9.21, 8.819], [9.854, 8.632, 10.276], [0.616, 4.108, 17.022], [6.322, 9.556, 6.333], [4.019, 7.942, 6.751], [8.679, 4.283, 8.607], [4.551, 5.639, 10.271], [1.803, 4.774, 10.653], [1.177, 5.092, 6.616], [6.14, 9.698, 7.951], [0.122, 8.522, 5.771], [4.807, 1.297, 12.358], [4.744, 5.787, 8.613], [5.435, 4.437, 5.998], [9.903, 0.354, 8.869], [3.26, 5.2, 11.288], [5.652, 0.36, 5.673], [0.051, 3.935, 6.394], [3.05, 6.145, 12.593], [9.838, 3.474, 7.788], [5.242, 2.79, 10.245], [8.956, 8.503, 7.807], [1.522, 0.532, 10.557], [1.641, 0.222, 12.14], [6.283, 2.216, 9.166], [4.578, 7.365, 8.188], [5.369, 8.294, 5.919], [9.338, 4.465, 5.44], [6.962, 8.446, 11.973], [8.583, 6.984, 5.529], [2.973, 9.179, 6.66], [9.698, 5.009, 17.288], [1.333, 9.26, 6.617], [5.412, 1.902, 7.834], [0.251, 2.654, 10.138], [9.041, 8.372, 6.185], [5.692, 9.321, 12.61], [1.845, 1.586, 6.516], [8.375, 9.199, 12.378], [5.596, 4.886, 7.56], [5.164, 2.814, 11.86], [6.17, 9.896, 9.538], [3.397, 1.702, 6.106], [0.498, 9.62, 12.523], [3.217, 5.222, 8.3], [0.969, 8.95, 8.174], [6.674, 5.241, 5.299], [6.476, 7.711, 23.274], [0.909, 0.566, 17.323], [10.433, 5.973, 23.648], [4.725, 6.001, 16.205], [9.616, 10.011, 16.666], [9.116, 9.539, 20.054], [2.374, 9.469, 23.695], [5.179, 9.46, 23.644], [2.693, 4.213, 21.871], [10.474, 4.224, 21.684], [7.244, 4.372, 18.68], [7.602, 5.7, 15.241], [2.375, 5.963, 23.689], [7.949, 0.714, 21.884], [6.475, 0.712, 23.271], [7.621, 9.465, 23.701], [9.244, 4.286, 19.22], [10.48, 0.716, 21.688], [10.104, 8.158, 17.614], [10.425, 2.476, 23.639], [2.699, 0.714, 21.88], [6.404, 1.982, 19.569], [5.23, 7.706, 21.686], [7.952, 7.718, 21.89], [4.74, 2.15, 16.305], [1.947, 4.995, 16.732], [3.831, 0.65, 17.747], [5.222, 4.21, 21.678], [2.369, 2.468, 23.69], [10.353, 6.544, 14.965], [7.957, 0.607, 19.472], [2.048, 9.62, 15.61], [3.294, 6.048, 17.859], [10.482, 7.73, 21.695], [0.495, 3.054, 15.785], [7.946, 4.22, 21.878], [3.813, 5.963, 22.161], [7.616, 2.465, 23.69], [9.064, 5.968, 22.174], [1.225, 4.217, 23.268], [6.391, 5.12, 16.799], [5.228, 0.707, 21.683], [3.995, 9.443, 20.094], [5.178, 5.956, 23.64], [4.816, 0.621, 19.554], [9.909, 0.56, 15.026], [0.246, 7.825, 19.528], [2.507, 9.606, 17.632], [5.174, 2.464, 23.637], [1.709, 6.657, 18.961], [4.712, 3.778, 17.73], [1.231, 7.718, 23.278], [1.226, 0.717, 23.273], [3.77, 8.022, 17.607], [3.815, 9.464, 22.167], [7.621, 5.962, 23.699], [9.059, 2.469, 22.164], [4.48, 5.745, 19.538], [10.431, 9.476, 23.659], [3.81, 2.464, 22.16], [3.904, 2.448, 20.065], [7.11, 6.902, 17.562], [8.337, 8.745, 15.766], [8.973, 6.882, 16.324], [8.524, 0.778, 17.626], [6.471, 4.213, 23.266], [1.34, 1.111, 15.324], [9.068, 9.469, 22.179], [2.7, 7.716, 21.883], [5.431, 3.814, 19.583], [9.105, 2.355, 20.032], [9.38, 6.081, 20.023], [6.14, 3.422, 15.577], [3.089, 2.252, 15.292], [5.841, 0.685, 15.654], [5.731, 7.798, 19.49], [1.776, 3.99, 13.851], [6.968, 6.952, 12.506], [0.813, 1.316, 19.562], [0.546, 3.418, 18.516], [1.529, 1.4, 13.224], [5.486, 5.447, 13.682], [8.931, 5.752, 13.222], [5.967, 8.868, 16.317], [6.381, 9.934, 18.92], [1.39, 9.461, 19.293], [7.562, 1.753, 14.384], [1.448, 7.727, 13.833]]}, "structure_after_r2SCAN": {"cell_angstrom": [10.5, 10.5, 29.0], "elements": "O Si O O O O O O Si Si O O O Si O O O Si O O Si O O O Si Si O Si Si Si Si O O O O O O Si Si O Si O Si O O O O O Si Si O O O Si O O O Si O O Si O Si O O Si Si O O O O O Hf O O O Hf O O O O O O O O O Hf O Hf O O O O O O O Hf O O O O O Hf O Hf O O O Hf O Hf Hf Hf O O O Hf O Hf Hf O O O Hf Hf O Hf O Hf O O Hf O O O Hf O Hf Hf Hf O Hf O O O O O Ca Sr O Ca O O Sr Ca Sr O O Sr Ca", "tags": "1100001100011111010100011011000110001000100101011100010010010101011010002121112222112222121221221112211112122222121211112112212221221111121221111111111111111111", "positions_angstrom": [[10.438, 4.058, 12.267], [0.707, 1.261, 9.356], [7.84, 9.416, 5.767], [8.157, 5.403, 7.556], [1.144, 0.239, 6.014], [3.814, 4.537, 5.754], [6.874, 8.662, 10.286], [6.973, 0.84, 9.718], [5.002, 1.686, 6.289], [2.759, 5.348, 6.717], [5.724, 2.92, 5.543], [3.827, 3.77, 12.054], [4.746, 10.148, 10.254], [4.626, 10.329, 11.871], [6.458, 3.55, 12.484], [10.006, 7.095, 12.386], [7.448, 3.324, 9.065], [0.278, 4.097, 10.72], [1.737, 1.59, 8.136], [3.132, 9.954, 12.33], [8.158, 5.497, 5.929], [0.932, 2.723, 5.816], [3.029, 6.828, 6.135], [9.516, 4.852, 9.901], [9.805, 8.557, 11.847], [9.995, 9.21, 8.819], [9.849, 8.558, 10.243], [0.623, 3.582, 16.898], [6.322, 9.556, 6.333], [4.019, 7.942, 6.751], [8.679, 4.283, 8.607], [4.555, 5.612, 10.264], [1.807, 4.733, 10.536], [1.177, 5.092, 6.616], [6.14, 9.698, 7.951], [0.122, 8.522, 5.771], [5.002, 1.337, 12.364], [4.744, 5.787, 8.613], [5.435, 4.437, 5.998], [9.903, 0.354, 8.869], [3.232, 5.135, 11.234], [5.652, 0.36, 5.673], [0.051, 3.935, 6.394], [2.995, 6.084, 12.523], [9.838, 3.474, 7.788], [5.198, 2.763, 10.182], [8.956, 8.503, 7.807], [1.531, 0.411, 10.474], [1.641, 0.084, 12.047], [6.291, 2.211, 9.152], [4.578, 7.365, 8.188], [5.369, 8.294, 5.919], [9.338, 4.465, 5.44], [6.983, 8.452, 11.919], [8.583, 6.984, 5.529], [2.973, 9.179, 6.66], [9.691, 4.421, 17.137], [1.333, 9.26, 6.617], [5.412, 1.902, 7.834], [0.261, 2.598, 10.102], [9.041, 8.372, 6.185], [5.75, 9.358, 12.557], [1.845, 1.586, 6.516], [8.38, 9.255, 12.31], [5.596, 4.886, 7.56], [5.209, 2.869, 11.793], [6.193, 9.913, 9.528], [3.397, 1.702, 6.106], [0.625, 9.354, 12.407], [3.217, 5.222, 8.3], [0.969, 8.95, 8.174], [6.674, 5.241, 5.299], [6.474, 6.971, 23.01], [0.914, 0.152, 17.125], [10.431, 5.233, 23.384], [4.758, 5.382, 16.005], [9.725, 9.313, 16.286], [9.043, 8.719, 19.813], [2.372, 8.729, 23.431], [5.177, 8.72, 23.38], [2.691, 3.473, 21.607], [10.472, 3.484, 21.42], [7.234, 3.659, 18.442], [7.545, 5.139, 14.996], [2.373, 5.223, 23.425], [7.947, -0.026, 21.619], [6.473, -0.028, 23.007], [7.619, 8.725, 23.437], [9.202, 3.6, 19.02], [10.478, -0.024, 21.423], [10.139, 7.476, 17.344], [10.423, 1.736, 23.374], [2.697, -0.026, 21.616], [6.404, 1.221, 19.242], [5.228, 6.966, 21.422], [7.95, 6.978, 21.626], [4.735, 1.467, 16.061], [1.967, 4.427, 16.573], [3.858, -0.076, 17.457], [5.22, 3.47, 21.414], [2.367, 1.728, 23.426], [10.386, 5.805, 14.747], [7.97, -0.135, 19.204], [1.475, 8.989, 15.415], [3.3, 5.54, 17.67], [10.48, 6.99, 21.431], [0.449, 2.582, 15.632], [7.944, 3.48, 21.614], [3.811, 5.223, 21.897], [7.614, 1.725, 23.425], [9.062, 5.228, 21.91], [1.223, 3.477, 23.004], [6.384, 4.42, 16.536], [5.226, -0.033, 21.419], [3.921, 8.723, 19.845], [5.176, 5.216, 23.376], [4.809, -0.171, 19.294], [9.768, 0.12, 14.8], [0.224, 7.195, 19.276], [2.356, 9.04, 17.332], [5.172, 1.724, 23.373], [1.724, 6.019, 18.825], [4.705, 3.045, 17.47], [1.229, 6.978, 23.014], [1.224, -0.023, 23.008], [3.505, 7.442, 17.08], [3.813, 8.724, 21.902], [7.619, 5.222, 23.435], [9.057, 1.729, 21.9], [4.598, 5.082, 19.217], [10.429, 8.736, 23.394], [3.808, 1.724, 21.896], [3.89, 1.686, 19.799], [7.214, 6.202, 17.373], [8.398, 8.069, 15.455], [8.98, 6.206, 16.086], [8.549, -0.117, 17.383], [6.469, 3.473, 23.002], [1.177, 0.737, 15.126], [9.066, 8.729, 21.914], [2.698, 6.976, 21.619], [5.406, 3.057, 19.292], [9.109, 1.626, 19.755], [9.257, 5.416, 19.783], [6.178, 2.721, 15.384], [3.052, 1.583, 15.106], [5.851, 0.013, 15.411], [6.43, 6.877, 19.46], [1.72, 3.769, 13.877], [6.955, 6.96, 12.43], [0.902, 0.754, 19.359], [0.571, 2.856, 18.36], [1.328, 1.267, 13.07], [5.394, 5.51, 13.537], [8.748, 5.36, 12.952], [6.074, 8.338, 16.355], [6.396, 9.121, 18.75], [1.306, 8.857, 19.02], [7.515, 1.122, 14.084], [1.286, 7.308, 13.734]]}, "run_times": ["melt and quench of 2 cells with the learned potential PET-MAD, 64 runs (160 atoms): 1,929 to 5,325 s each on 4 vCPUs (AMD EPYC, Intel Xeon).", "r²SCAN relaxation, 127 runs (160 atoms): 106 to 887 s each on 16 vCPUs (AMD EPYC, Intel Xeon).", "HSE06 single point, 4 runs (160 atoms): 398 to 723 s each on 16 vCPUs (AMD EPYC, Intel Xeon)."]}